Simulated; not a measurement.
{"formula": "NaFeNbS3", "space_group": "P2_1/m", "property": "magnetocrystalline anisotropy and orbital moments", "method": {"name": "r²SCAN with spin–orbit coupling, by second variation with a local stand-in for r²SCAN's exchange–correlation kernel in the spins' response", "program": "dft", "known_error": "Our tests hardly cover such a crystal, and so don't give its error."}, "notes": ["These values belong to the calculated collinear order, which may well not be the real one, and another order would have others.", "In the calculated order, spins are parallel out to 2.55 Å, and opposed in all of the Fe–Nb pairs at 2.71 Å and in none of the Fe–Fe pairs at 3.50 Å. The real crystal's pattern can be another.", "Orbital moments are means over a site's atoms, within atomic spheres, in second variation, and positive where parallel to the atom's spin.", "With 4d and 5d ions we have set three insulators against measurements, whose sizes are uncertain by a factor of two or three. For SrRu₂O₆ and NaOsO₃ r²SCAN gave the measured easy axis, but a smaller size, by up to about five times, or fifteen with canting left out. For (NH₄)₂ReF₆, with rubidium standing in for its ammonium, it gave about twice the size that a powder's susceptibility suggests, and the other sign.", "The finest k-mesh has 288 points, with 239 empty bands and a smearing of 0.05 eV.", "The anisotropy is for 0 K, and includes the dipolar energy. We haven't tested the orbital moments against measurements.", "An element's sites are numbered as they come in the structure.", "The remaining notes are on the crystal's structure and ground state.", "r²SCAN's large moments can open a gap in a chalcogenide or pnictide of Fe, Co or Ni that is really a metal, as FeSe is, though a real gap may also be over twice as wide.", "r²SCAN can choose the wrong magnetic order, or give one to a crystal that really has none.", "r²SCAN puts the magnetic metals Cr, Fe and Co too low in energy beside many of their compounds, so this crystal's energy above the hull may be too high."], "caution": "Some of these results are doubtful; see the notes after them.", "values": {"anisotropy_constant_MJ_per_m3": 0.07, "anisotropy_energy_meV_per_magnetic_atom": 0.025, "easy_axis": "b", "hard_axis": "[0.47 0 1]", "direction_is_clear_of_the_known_error": false, "orbital_moments_μB": {"spins along b": {"Fe": 0.045, "Nb": -0.024}, "spins along [1 0 −0.04]": {"Fe": 0.041, "Nb": -0.022}}}, "structure": {"cell": {"a": 7.493, "b": 3.498, "c": 9.1, "beta": 110.64}, "sites": [["Na", "2e", 0.2409, 0.25, 0.2215], ["Fe", "2e", 0.4164, 0.25, 0.8962], ["Nb", "2e", 0.7986, 0.25, 0.3228], ["S", "2e", 0.4217, 0.25, 0.6496], ["S", "2e", 0.7532, 0.25, 0.0387], ["S", "2e", 0.9396, 0.25, 0.6295]], "relaxed_in": "r²SCAN", "starting_structure": "a calculated one from the Open Quantum Materials Database"}, "ground_state": {"method": "r²SCAN", "program": "dft", "energy_above_hull_meV_per_atom": 29, "magnetic_order": "antiferromagnetic", "kind_of_order_is_decided_in_this_method": false}, "notes_on_the_results": {"notes": ["These values may be far off, even in sign, since it is an insulator whose Nb has 0 of one spin's d orbitals, and none of the other's, over 80% full.", "Spin–orbit coupling is added to the collinear state by second variation. In r²SCAN the spin moments within atomic spheres are Fe ±2.70, Nb ±0.52, S2 ±0.07 μB. The magnetic atoms are taken to be those of Fe and Nb. Without spin–orbit coupling, and on a rough k-mesh, the gap is about 0.4 eV.", "The easiest direction comes out as b. Spins along [1 0 −0.04] cost 0.0245 meV per magnetic atom more, and along [0.47 0 1], the hardest, 0.1390. The barrier between the first two is K = 0.070 MJ/m³, to within about 0.002 from the k-points and their smearing. K is less than semilocal functionals usually miss by in an insulator, so which direction is easier isn't settled.", "In meV per magnetic atom, the energy along [1 0 −0.04] less that along b is made of −0.017 from spin–orbit coupling in second variation and +0.042 from the dipolar fields of every atom's moment, an anion's too (without a sample's shape). Half the change in each element's spin–orbit energy is Na +0.000, Fe −0.009, Nb −0.016, S +0.007. That splits what two elements cause together equally between them, and would add up to the first part if second order were exact.", "The remaining notes are on the crystal's structure and ground state.", "The magnetic order is undecided, since the lowest states are too close to rank with confidence.", "The gap depends on the order: in r²SCAN and on the same k-points, another state, with a net moment of 2.0 μB per formula unit, has no gap."]}, "run_times": {"this_property": ["r²SCAN single point with force-theorem magnetic anisotropy, 2 runs (24 atoms, 36 k-points, spin-polarised): 2.0 min and 4.9 min (288-point k-mesh for the non-self-consistent bands) on 16 vCPUs (Intel Xeon).", "pymatgen, Ewald sums of magnetic dipoles: 1 s on 4 vCPUs (Intel Xeon).", "Together these used 1.8 vCPU-hours."]}}